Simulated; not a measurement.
{"formula": "BaSb2F12", "space_group": "P-1", "property": "orbital make-up of the electronic states", "method": {"name": "r²SCAN+rVV10, with Löwdin's projections of the states", "program": "our DFT code", "known_error": "In our tests on 61 crystals, our DFT code and VASP agreed within 0.05 eV on a centre and 1 point on a share nine times in ten, but another choice of orbitals often changes a share by 10 to 60% of itself, and typically moves a centre by 0.1 eV, or by 0.3 for an early metal's d and 0.7 for a metal's p."}, "notes": ["Our DFT code projects the states on free atoms' orbitals, made orthogonal by Löwdin's method, and our own script averages over energy, so counts and shares are approximate.", "A shell's centre is the mean energy of the middle 80% of its filled states, over all its element's atoms, and its marks are the means around their 10% and 90% points. Its count includes its share of the bonds, so a formally empty shell has one too.", "What a shell has below the lowest energy that is counted, as in the 2s bands of N, O and F, is left out, so its count can be short.", "Energies are from the valence-band top, and states are counted down to −12 eV, or −17 for Ba 5p and Sb 5s. A shell may have gaps between its marks, so its centre is a mean and needn't be a level. Weight in a distant band can pull a mark far out, and the centre too.", "The shares of the highest filled and the lowest empty state are means over any states that are degenerate with them. Those within 0.3 eV can differ, since a flatter band nearby can outweigh that state.", "The rest of the states lies in shells that aren't named, such as most elements' outer s, or in no orbital, as between the atoms. Most metals' empty p shells aren't projected on, so their neighbours' counts and shares take in part of that weight.", "The empty d shell of Ba is projected on for the shares, and not for the counts.", "The d shell of Ba is wide enough to take in part of the neighbours' states, so its weight in the filled states can be too high.", "These states are calculated without spin–orbit coupling, which would split Ba 5p and Sb 5p.", "The remaining notes are on the crystal's structure and ground state.", "The gap of a halide in r²SCAN+rVV10 is typically 25 to 35% too narrow, by our tests."], "structure": {"cell": {"a": 4.916, "b": 4.923, "c": 8.864, "alpha": 101.96, "beta": 91.98, "gamma": 96.95}, "sites": [["Ba", "1a", 0, 0, 0], ["Sb", "2i", 0.4023, 0.3105, 0.7181], ["F", "2i", 0.1253, 0.4637, 0.8501], ["F", "2i", 0.1724, 0.9656, 0.7027], ["F", "2i", 0.2405, 0.4017, 0.547], ["F", "2i", 0.3116, 0.8524, 0.3812], ["F", "2i", 0.3781, 0.336, 0.2176], ["F", "2i", 0.4593, 0.7797, 0.092]], "relaxed_in": "r²SCAN+rVV10", "starting_structure": "a calculated one from the Alexandria database"}, "values": {"filled_shells": {"Ba 5p": {"electrons_per_atom": 6.0, "centre_eV": -8.36, "lower_mark_eV": -8.4, "upper_mark_eV": -7.0}, "Sb 5s": {"electrons_per_atom": 0.6, "centre_eV": -6.57, "lower_mark_eV": -6.7, "upper_mark_eV": -6.4}, "Sb 5p": {"electrons_per_atom": 0.8, "centre_eV": -3.49, "lower_mark_eV": -3.8, "upper_mark_eV": -2.1}, "F 2p": {"electrons_per_atom": 5.6, "centre_eV": -1.41, "lower_mark_eV": -3.8, "upper_mark_eV": -0.2}}, "shares_within_0.3_eV_of_the_valence_band_top_percent": {"F 2p": 99, "the rest": 1}, "shares_within_0.3_eV_of_the_conduction_band_bottom_percent": {"Sb 5s": 42, "F 2p": 31, "Sb 5p": 1, "Ba 5d": 1, "the rest": 25}, "shares_of_the_highest_filled_state_percent": {"F 2p": 99, "the rest": 1}, "shares_of_the_lowest_empty_state_percent": {"Sb 5s": 40, "F 2p": 29, "the rest": 31}}, "ground_state": {"method": "r²SCAN+rVV10", "program": "our DFT code", "energy_above_hull_meV_per_atom": 0, "magnetic_order": "none"}, "notes_on_the_results": {"notes": ["The highest energy at which Ba 5p holds most of the states is −8.24 eV, and the next band begins 1.45 eV above that.", "The remaining notes are on the crystal's structure and ground state.", "The crystal's relaxation began in space group P1 with 15 atoms in the primitive cell, and ended within 0.03 Å of the higher symmetry of space group P-1."]}, "run_times": {"this_property": ["Our DFT code, r²SCAN+rVV10 single point with density of states, 2 runs (15 atoms, 90 k-points, 1,008-point k-mesh for the density of states): 37 to 44 s each on 16 vCPUs (AMD EPYC).", "Of these, the runs added for the analysis of the shells (methods run: r²SCAN+rVV10) used 12 vCPU-minutes.", "Of these, the runs added for the analysis of the band edges (methods run: r²SCAN+rVV10) used 9.9 vCPU-minutes.", "A calculation may also rest on runs that weren't added for it."]}}